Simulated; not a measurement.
{"formula": "BaSi7P10", "space_group": "P1", "property": "point defect", "of": {"defect": "La on Ba's site"}, "method": {"name": "HSE06 supercell at one k-point, with the atoms held where r²SCAN left them after a search in PBEsol, and corrected for its size", "program": "VASP 6.6.1, with our DFT code for the band gap and the permittivities, and pydefect 0.10.1 for the correction", "known_error": "Twenty donors' levels were 0.13 eV from measured ones on average, but the eight deeper than 0.1 eV were 0.3 off and the worst 1.2."}, "notes": ["Charges from +1 to −1 were calculated, in a supercell of 54 atoms whose images lie 9.6 Å apart. There, at one mean-value k-point, away from Γ, VASP relaxed eleven defect structures with PBEsol, and then, with r²SCAN, the best at each charge that the defect held. A relaxation stops, often at its first step in the second functional, once it is predicted to gain under 4 meV more in the first or 8 meV in the second, and that gain is counted. One that runs out of steps may have up to 50 meV left. The size correction (after Kumagai and Oba) uses a static permittivity of 13.2 to 14.4 by axis.", "Only the nearest neighbours are listed, so longer bonds may be left out."], "caution": "Some of these results are doubtful; see the notes after them.", "values": {"host_band_gap_eV": 1.38, "stable_charges": [1, 0], "transition_levels": [{"charges": "+1/0", "above_valence_band_eV": null, "below_conduction_band_eV": null}]}, "structure": {"cell": {"a": 6.218, "b": 8.157, "c": 8.203, "alpha": 106.8, "beta": 98.75, "gamma": 105.32}, "sites": [["Ba", "1a", -0.002, 0.0011, 0.0004], ["Si", "1a", 0.0407, 0.825, 0.4482], ["Si", "1a", 0.2354, 0.586, 0.0878], ["Si", "1a", 0.4145, 0.2986, 0.7394], ["Si", "1a", 0.4861, 0.6427, 0.5236], ["Si", "1a", 0.5692, 0.0114, 0.3634], ["Si", "1a", 0.6651, 0.3833, 0.1722], ["Si", "1a", 0.9463, 0.4645, 0.6196], ["P", "1a", 0.1008, 0.3566, 0.8182], ["P", "1a", 0.2087, 0.7265, 0.6459], ["P", "1a", 0.2784, 0.092, 0.4575], ["P", "1a", 0.3527, 0.4327, 0.2535], ["P", "1a", 0.4493, 0.8453, 0.0837], ["P", "1a", 0.5436, 0.1678, 0.9136], ["P", "1a", 0.6659, 0.554, 0.7262], ["P", "1a", 0.7554, 0.9069, 0.5576], ["P", "1a", 0.8352, 0.255, 0.3486], ["P", "1a", 0.9178, 0.6393, 0.1659]], "relaxed_in": "r²SCAN", "starting_structure": "a calculated one from the Open Quantum Materials Database"}, "ground_state": {"method": "r²SCAN", "program": "our DFT code", "energy_above_hull_meV_per_atom": 0, "magnetic_order": "none"}, "notes_on_the_results": {"notes": ["VASP then ran HSE06 on three of the defect's structures and on the perfect cell, with the atoms held. Those are the states that were stable in r²SCAN or might become so, with any other spin that lay lowest in PBEsol but that neither of the two could hold, and the hybrid hasn't tested any other charge. The valence-band top is the perfect cell's highest level, moved by r²SCAN's step from its k-point to the true top, and the gap of 1.4 eV is HSE06's by our DFT code.", "A carrier is widely spread in the hybrid. In so small a cell its exchange with itself and the size correction then make its level too deep, so that isn't settled.", "As the Fermi level rises through the gap, the defect's charge goes from +1 to 0. (+1/0) isn't settled, and came out 1.28 eV above the valence-band top and 0.10 eV below the conduction-band bottom. No negative state was found to be stable in the gap (though the crossing (0/−1) lies only 0.11 eV inside the conduction band).", "Counting from the valence-band top, the study from r²SCAN's energies, in the same gap, has (+1/0) shallow, about 0.027 eV from the conduction-band bottom by a hydrogen-like model.", "At a charge of +1, it has 12 P at 3.21 to 3.85 Å, where Ba had 12 P at 3.43 to 3.76 Å. At a charge of 0, with one unpaired electron, it has 10 P at 3.11 to 3.79 Å, where Ba had 12 P at 3.43 to 3.76 Å (of which 2 P are now 3.88 to 3.98 Å away), and lies 0.4 Å off the site.", "At a charge of 0 a carrier has a wide orbital, which in so small a cell gains up to 0.12 eV too much by exchange with itself, so it may be bound that much less.", "Where La has a partly filled d or f shell, its levels are less sure, since its structures and spins come from semilocal functionals, and a hybrid too can misplace such a shell. At a charge of −1 the extra electrons spread widely from each of the search's usual starting structures that settled in PBEsol, whose conduction band lies too low. So four distorted starting structures were relaxed again at a k-point where that band lies 0.40 eV higher. None gave a settled structure with those electrons localised in the gap. A DX centre isn't ruled out.", "The remaining notes are on the crystal's structure and ground state.", "At its size, the gap in r²SCAN is typically 20 to 40% too narrow, by our tests, and can be under half the real one."]}, "run_times": {"this_property": ["Our DFT code, r²SCAN single point (18 atoms, 36 k-points): 16 s on 4 vCPUs (AMD EPYC).", "Our DFT code, HSE06 single point with band energies (18 atoms, 45 k-points, bands at 5 k-points): 11 min on 32 vCPUs (AMD EPYC).", "Our DFT code, r²SCAN single point with band energies (18 atoms, 60 k-points, bands at 4 k-points): 9 s on 16 vCPUs (AMD EPYC).", "Our DFT code, r²SCAN DFPT Γ-point phonons, permittivity and Born charges with their ground state (18 atoms, 80 k-points, further k-points of its own for the field's response): 3.5 min on 16 vCPUs (AMD EPYC).", "pydefect, finite-size charge corrections, 12 runs: 2 to 3 s each on 4 vCPUs, summing to 26 s.", "Its runs, timed or not, include those on the perfect crystal, and the semilocal search for the defect's structures."]}}